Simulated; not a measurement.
{"formula": "TiAl14", "space_group": "P4_2/mnm", "property": "orbital make-up of the electronic states", "method": {"name": "r²SCAN, with Löwdin's projections of the states", "program": "our DFT code", "known_error": "In our tests on 61 crystals, our DFT code and VASP agreed within 0.05 eV on a centre and 1 point on a share nine times in ten, but another choice of orbitals often changes a share by 10 to 60% of itself, and typically moves a centre by 0.1 eV, or by 0.3 for an early metal's d and 0.7 for a metal's p."}, "notes": ["Our DFT code projects the states on free atoms' orbitals, made orthogonal by Löwdin's method, and our own script averages over energy, so counts and shares are approximate.", "A shell's centre is the mean energy of the middle 80% of its filled states, over all its element's atoms, and its marks are the means around their 10% and 90% points. Its count includes its share of the bonds, so a formally empty shell has one too.", "Energies are from the Fermi level, and states are counted down to −17 eV. A shell may have gaps between its marks, so its centre is a mean and needn't be a level. Weight in a distant band can pull a mark far out, and the centre too.", "Densities of states are of both spins, and are converged to about 5%, except beside narrow peaks and in dips. Those at the Fermi level are averaged over about 0.1 eV, so beside a steep edge they take in its tail.", "The rest of the states lies in shells that aren't named, such as most elements' outer s, or in no orbital, as between the atoms. Most metals' empty p shells aren't projected on, so their neighbours' counts and shares take in part of that weight."], "values": {"filled_shells": {"Ti 3d": {"electrons_per_atom": 3.2, "centre_eV": -1.59, "lower_mark_eV": -4.5, "upper_mark_eV": -0.3}, "Al 3p": {"electrons_per_atom": 2.1, "centre_eV": -4.29, "lower_mark_eV": -8.7, "upper_mark_eV": -0.8}}, "states_at_the_fermi_level_per_eV_per_atom": 0.39, "mean_states_per_eV_per_atom_in_ranges_from_the_fermi_level": {"−1.5 to 0 eV": 0.42, "−0.3 to 0 eV": 0.38, "0 to 0.3 eV": 0.37, "0 to 1.5 eV": 0.42}, "shares_at_the_fermi_level_percent": {"Al 3p": 59, "Ti 3d": 15, "the rest": 25}, "states_at_the_fermi_level_per_eV_per_atom_of_its_element": {"Ti 3d": 0.9, "Al 3p": 0.25}}, "structure": {"cell": {"a": 9.664, "c": 5.226}, "sites": [["Ti", "2a", 0, 0, 0], ["Al", "4f", 0.4035, 0.4035, 0], ["Al", "8i", 0.0737, 0.7327, 0], ["Al", "8i", 0.1303, 0.4583, 0], ["Al", "8j", 0.1745, 0.1745, 0.2498]], "relaxed_in": "r²SCAN", "starting_structure": "a calculated one from the Open Quantum Materials Database"}, "ground_state": {"method": "r²SCAN", "program": "our DFT code", "energy_above_hull_meV_per_atom": 103, "magnetic_order": "none"}, "notes_on_the_results": {"notes": ["Within 1.5 eV of the Fermi level the density of states, per eV and atom and averaged over about 0.1 eV, is highest (0.50) at +0.50 eV. Within 1.5 eV of the Fermi level it is lowest (0.36) at +0.10 eV."]}, "run_times": {"this_property": ["Our DFT code, r²SCAN single point with density of states (30 atoms, 112 k-points, 637-point k-mesh for the density of states): 52 s on 16 vCPUs (Intel Xeon)."]}}